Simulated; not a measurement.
{"film": "amorphous InGaZnO₄", "defect": "one added H", "method": "Plane-wave PAW DFT in VASP 6.6.1, with the potentials In_d, Ga_d_GW, Zn, O and H, at 450 eV, in a periodic amorphous cell of about 72 metal atoms, made self-consistent at the one k-point (¼, ¼, ¼). Each run begins with a rough one in PBEsol, which in a charged cell gives a BRMIX warning, as it starts from neutral atoms. Every run is a single point at a structure that r²SCAN relaxed in our DFT code, in a cell that a learned potential had quenched. A defect's structure is a minimum from a search about one site. It needn't be the lowest there, nor its charge the stable one. The cell has one defect for about 100 O, and a uniform background cancels any charge. Its O are matched to the perfect film's by the least movement, which also names any vacant site, and a distance from the defect is from the nearest of that site and its H. r²SCAN and LAK are meta-GGAs, and HSE06 is a screened hybrid. A quadrupole coupling, as NMR sees it, is C_Q = eQV_zz/h, where V_zz is the largest principal value in size of the electric field gradient at the nucleus, with the atoms at rest and no spin. η is that tensor's asymmetry, from 0 to 1, and near 1 the sign of C_Q means little. Q is 2.85783 for ²H, −25.58 for ¹⁷O, 772 for ¹¹⁵In, 107 for ⁷¹Ga and 122 for ⁶⁷Zn, in mb (Pyykkö, Mol. Phys. 116, 1328, 2018), the last good to 8%. The cores are frozen, so their polarisation is left out. The atoms described are any H, any hydroxyl's O, the nearest metal to any H on metal and, where electrons are trapped, the nearby metal or pair of metals whose spheres gain most s electrons in r²SCAN. Beside an H, those must also match the metals that hold the electrons in our DFT code. If that leaves no O or no metal, the most changed one is added, which is that within 4 Å whose 1s level the defect moves most, up or down. In, Ga and Zn count as bonded to O within 2.65, 2.35 and 2.5 Å, and to H within 2.45, 2.2 and 2.25, and H to O within 1.3.", "film's_making": "The film is modelled by 8 cubic, periodic and stoichiometric cells of 168 atoms, with no surface and no hydrogen of their own. A learned potential cooled each from a melt, at 10 K/ps from 1,900 to 700 K, at no pressure. r²SCAN relaxed the cells to zero pressure, though a cube keeps a shear stress of about 1 GPa, and aged them: it put a vacancy (neutral, and +2) or a proton at each O, or a hydride beside each metal atom, relaxed, undid that and relaxed again, and kept any form that was over 0.04 eV lower with no O–O or metal–metal bond. A wider search can still find lower ones. A sputtered or ALD film isn't made so, and its structure may differ.", "known_errors": "Against PySCF's r²SCAN with all electrons in 11 small molecules, the gradients at In, Ga and Zn were on average 10 to 12% too small with the usual potentials, and 2 to 4% with semicore ones, which free the next s and p shells. With either they were about 4% too small at O, and 3% too large at H. In four cells of amorphous InGaZnO₄, semicore potentials raised In's by 10%, Ga's by 9% and Zn's by 4%. No value here is corrected for that. In five defects' cells with the usual potentials, a cutoff of 600 eV or four k-points moved an element's in r²SCAN by under 1% on average. No larger cell was tried, and no second code has repeated a film.", "lab_check": "Against seven measured couplings of Zn, Ga and O in crystalline oxides and hydroxides, r²SCAN's median miss was 20%, which misses our bar of 15%, LAK's 20% and HSE06's 18%. r²SCAN's were 20 to 26% too small at three Ga, 43% at the one Zn, and up to 17% too large at three O. With semicore potentials, which we tried afterwards, its median miss was 18%. We found none at In or H, or in a film.", "series": "Quadrupole couplings: added H atoms in amorphous InGaZnO₄", "cell": {"name": "cell 7, site 124", "atoms_with_no_defect": "In24 Ga24 Zn24 O96", "side_Å": 12.85, "film's_density_g/cm³": 5.84}, "charge": "−1", "hydrogen_is": "a hydroxyl", "atoms_within_4_Å_of_the_defect_or_described_below,_by_their_numbers_in_this_cell,_xyz_in_Å": "H 168: 0.00 0.00 0.00; O 124: -0.50 0.78 -0.32; O 91: 1.05 -1.40 0.43; Zn 60: 1.86 0.26 1.31; Ga 36: 0.88 1.87 -1.21; O 110: 2.23 0.86 -0.57; Zn 64: -1.52 1.81 1.09; Ga 34: -0.39 -2.55 0.69; Zn 65: 1.80 -1.35 -1.49; In 16: -1.74 -0.46 -2.08; O 81: -1.38 -2.28 -0.80; O 152: 0.27 -1.03 -2.81; O 161: -1.49 -2.11 2.10; O 73: -3.28 0.05 -0.62; O 156: 1.70 2.00 2.07; O 155: 0.57 -0.15 3.35; O 89: -2.43 0.56 2.33; O 111: 0.39 1.81 -2.97; In 18: -3.30 -1.12 1.11; Zn 69: -1.29 -0.56 3.43; O 123: -2.57 2.67 -0.28; Zn 71: 2.22 -2.61 1.58; O 80: 0.71 3.65 -0.84; O 78: 3.42 -0.90 1.80; In 12: -3.09 1.05 -4.21", "about_this_form": ["This form is a minimum in r²SCAN, but not in HSE06. Relaxing it in HSE06 in our DFT code led to another structure, with a move of 0.5 Å and a formation energy about 0.1 eV lower. All values here, HSE06's included, are at r²SCAN's structure.", "In r²SCAN this form's highest filled level lies over the conduction edge or within 0.3 eV of it, so in a larger cell the band may take its electrons.", "Its H is bonded as at charge +1, and metals nearby trap the two further electrons. Except in Ga-rich films with no In, such forms nearly always lie over their site's form at +1 in HSE06, even with the Fermi level at the conduction edge.", "The film doesn't go back once this defect is undone, so its changes include a lasting rearrangement."], "nuclei": [{"nucleus": "²H of atom 168", "is": "a hydroxyl's H", "neighbours_(and_how_many_O_each_metal_has)": "nearest O at 0.983 and 1.80 Å; its O has Ga at 1.96 Å (4 O), Zn at 2.03 Å (4 O), In at 2.48 Å (5 O)", "C_Q_MHz": {"r²SCAN": 0.234, "LAK": 0.233, "HSE06": 0.235}, "η": {"r²SCAN": 0.02, "LAK": 0.02, "HSE06": 0.02}}, {"nucleus": "¹⁷O of atom 124", "is": "a hydroxyl's O", "neighbours_(and_how_many_O_each_metal_has)": "Ga at 1.96 Å (4 O), Zn at 2.03 Å (4 O), In at 2.48 Å (5 O); H at 0.983 Å", "from_the_defect_Å": 0.98, "in_the_perfect_film": "Ga at 1.87 Å (4 O), Zn at 1.96 Å (4 O), In at 2.22 Å (6 O), Zn at 2.38 Å (6 O)", "moved_from_there_Å": 0.19, "in_the_perfect_film_in_r²SCAN": {"C_Q_MHz": 4.09, "η": 0.12}, "C_Q_MHz": {"r²SCAN": -5.1, "LAK": -5.41, "HSE06": -5.14}, "η": {"r²SCAN": 0.34, "LAK": 0.31, "HSE06": 0.33}}, {"nucleus": "¹¹⁵In of atom 16", "is": "a metal with a share of the trapped electrons", "neighbours": "O at 2.18, 2.19, 2.22, 2.25 and 2.48 Å; nearest metal In at 2.94 Å", "from_the_defect_Å": 2.75, "in_the_perfect_film": "O at 2.15, 2.16, 2.18, 2.18, 2.22 and 2.24 Å; nearest metal Ga at 2.94 Å", "moved_from_there_Å": 0.5, "s_electrons_gained_in_r²SCAN": 0.13, "in_the_perfect_film_in_r²SCAN": {"C_Q_MHz": 90, "η": 0.78}, "C_Q_MHz": {"r²SCAN": 169, "LAK": 179, "HSE06": 184}, "η": {"r²SCAN": 0.53, "LAK": 0.68, "HSE06": 0.62}}, {"nucleus": "¹¹⁵In of atom 12", "is": "a metal with a share of the trapped electrons", "neighbours": "O at 2.18, 2.19, 2.33, 2.35 and 2.49 Å; nearest metal In at 2.94 Å", "from_the_defect_Å": 5.32, "in_the_perfect_film": "O at 2.07, 2.08, 2.17, 2.20 and 2.26 Å; nearest metal Ga at 3.08 Å", "moved_from_there_Å": 0.42, "s_electrons_gained_in_r²SCAN": 0.1, "in_the_perfect_film_in_r²SCAN": {"C_Q_MHz": -171, "η": 0.24}, "C_Q_MHz": {"r²SCAN": 191, "LAK": 195, "HSE06": 205}, "η": {"r²SCAN": 0.73, "LAK": 0.84, "HSE06": 0.79}}], "other_atoms_within_4_Å": {"columns": "the atom (and its neighbours), its distance from the defect in Å, C_Q in MHz in the perfect film in r²SCAN, the same here in r²SCAN, LAK and HSE06, and η here in r²SCAN", "rows": ["O 91 (GaZn3) 1.80 -2.74 -1.47 -1.37 -1.58 0.45", "Zn 60 (5 O, was 6 O) 2.29 21.2 -22.2 -22.6 -23.1 0.98", "Ga 36 (4 O) 2.39 -14.4 25.7 26.0 26.7 0.74", "O 110 (GaZn3, was InGaZn2) 2.46 -3.68 -3.30 -3.22 -3.41 0.55", "Zn 64 (4 O) 2.60 20.6 17.9 18.3 18.2 0.44", "Ga 34 (4 O) 2.67 -12.6 11.2 11.1 11.5 0.82", "Zn 65 (5 O, was 4 O) 2.69 17.6 -16.1 -16.4 -16.5 0.95", "O 81 (InGa2, was In2Ga2) 2.78 3.33 4.03 3.82 4.20 0.27", "O 152 (In2GaZn) 3.01 -1.64 1.62 1.57 -1.75 0.97", "O 161 (In2GaZn) 3.33 -2.62 -2.58 -2.40 -2.70 0.95", "O 73 (In2GaZn) 3.34 -2.95 3.74 3.54 3.81 0.80", "O 156 (InZn2, was InZn3) 3.34 1.25 2.92 2.79 3.07 0.58", "O 155 (GaZn3) 3.41 2.15 2.87 2.67 3.01 0.27", "O 89 (In2Zn2) 3.41 1.84 1.75 1.67 1.79 0.44", "O 111 (Ga2Zn) 3.50 6.10 4.90 4.61 5.12 0.67", "In 18 (6 O, was 7 O) 3.65 269 251 250 263 0.47", "Zn 69 (4 O) 3.71 17.4 20.4 20.9 20.9 0.84", "O 123 (InGaZn2) 3.72 1.77 1.89 1.86 1.95 0.64", "Zn 71 (5 O, was 4 O) 3.78 18.9 -20.7 -20.9 -21.5 0.82", "O 80 (InGaZn, was InGaZn2) 3.81 1.75 3.36 3.15 3.53 0.73", "O 78 (InGaZn2) 3.97 -2.61 -2.39 -2.27 -2.53 0.97"]}, "run_times": ["r²SCAN ground state, with core levels and field gradients, in VASP, 2 runs (168 to 169 atoms): 541 to 659 s each on 16 vCPUs (AMD EPYC, Intel Xeon).", "LAK ground state, with core levels and field gradients, in VASP (169 atoms): 1,184 s on 16 vCPUs (AMD EPYC).", "HSE06 ground state, with core levels and field gradients, in VASP (169 atoms): 2,612 s on 16 vCPUs (AMD EPYC)."]}